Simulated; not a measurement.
{"formula": "CoAsS", "space_group": "Pmn2_1", "property": "surface energy and work function", "of": {"face": "(0 1 0)", "termination": "S, with Co at 0.86 Å beneath it as cut"}, "method": {"name": "r²SCAN on a slab", "program": "dft", "known_error": "In our r²SCAN tests, work functions were 0.2 eV too low on average and up to 0.7 (37 faces of 16 crystals), and five elements' mean surface energies within 21% of measurement; compounds' are untested."}, "notes": ["The slab has no spin, so any moment that Co would take up at the face is left out.", "The surface stress is rough: in our test on one face of a metal, it went from 0.8 to 1.9 N/m with the mesh and the thickness.", "The cut breaks 20.8 Co–S (2.29 Å) bonds per nm², for the two new faces together.", "The slab is bare and stoichiometric. A learned potential (PET-OMat) chose its cut and starting positions, from which r²SCAN relaxed it. A reconstruction may have been missed, and no other thickness was tried."], "caution": "The crystal's structure or ground state is in some doubt; see the notes after the results.", "values": {"surface_energy_J_per_m2": 1.64, "work_function_eV": 5.17, "tensile_surface_stress_averaged_over_directions_N_per_m": 1.0, "outer_atoms_move_out_from_slab_middle_A": {"S": -0.02}}, "structure": {"cell": {"a": 3.467, "b": 4.585, "c": 5.546}, "sites": [["Co", "2a", 0, 0.2388, 0], ["As", "2a", 0, 0.4585, 0.3758], ["S", "2a", 0, 0.0512, 0.6258]], "relaxed_in": "r²SCAN", "starting_structure": "a measured one from the Crystallography Open Database", "slab": {"atoms": 18, "thickness_A": 13.8, "surface_cell": {"a": 3.47, "b": 5.55, "gamma": 90.0}}}, "ground_state": {"method": "r²SCAN", "program": "dft", "energy_above_hull_meV_per_atom": 0, "magnetic_order": "none"}, "notes_on_the_results": {"notes": ["Another cut of this face gives 1.89 J/m².", "The remaining notes are on the crystal's structure and ground state.", "The crystal's relaxation began in space group P2_1 with 6 atoms in the primitive cell, and ended within 0.03 Å of the higher symmetry of space group Pmn2_1.", "In r²SCAN, a gap as narrow as this crystal's is often half the real one, or less."]}, "run_times": {"this_property": ["The learned potential PET-OMat, first guess at the structure, which DFT may not use (6 atoms): 10 s on 4 vCPUs (AMD EPYC).", "The learned potential PET-OMat, screening and relaxations of candidate slabs, 3 runs (at most 128 atoms): from 34 s (1 face) to 3.3 min (13 faces) on 16 vCPUs (AMD EPYC), summing to 4.5 min.", "r²SCAN relaxation in a fixed cell, 4 runs (cell with vacuum): from 29 s (18 atoms, 88 k-points, 5 steps) to 65 s (30 atoms, 49 k-points, 5 steps) on 16 vCPUs (AMD EPYC), summing to 2.8 min.", "r²SCAN single point, 7 runs: from 13 s (6 atoms, 2,400 k-points) to 62 s (30 atoms, 100 k-points, cell with vacuum) on 16 vCPUs (AMD EPYC), summing to 3.8 min.", "r²SCAN single point with band energies (30 atoms, 100 k-points, bands at 28 k-points, cell with vacuum): 93 s on 16 vCPUs (AMD EPYC).", "Together these used 3.4 vCPU-hours.", "These runs were for 4 cuts of its faces together."]}}